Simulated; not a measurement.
{"material": "amorphous Sm₀.₉Ta₀.₁O₁.₆ on GaN", "family": "amorphous insulators on GaN and silicon carbide", "design": {"channel": "GaN", "host": "Sm", "guest": "Ta", "share": 0.1, "nitrogen": 0}, "what": "one periodic stack of amorphous Sm₀.₉Ta₀.₁O₁.₆ and GaN(0001), with two interfaces", "formula": "Ga120Sm36Ta4H18N120O73", "method": "Quenched from the melt with the learned potential PET-MAD, and partly relaxed in r²SCAN (our DFT code) with the channel's inner planes held. The barriers use this stack's line-up, HSE06 edges for the channel, and dielectric-dependent PBE0 edges for the vibrating glass. The channel is two mirrored halves, whose backs are capped with hydrogen and face each other across a gap.", "check_against_measurements": {"summary": "Barriers for holes were compared with 18 photoemission values from three groups, mostly of simple oxides on GaN. A change of insulator within one group's values was 0.63 eV off, against 1.03 eV for predicting no change, but among the metal oxides alone it was hardly better than predicting no change. Barriers for electrons failed the same check (1.6 eV off, no better than no change), and oxynitrides, the interface's own dipole and the other properties are unchecked.", "properties": {"barrier for holes": {"bar": "missed, with an error in a change of 0.63 eV, where 0.5 was allowed and predicting no change gives 1.03", "least_change_taken_as_resolved": "0.65 eV"}}, "failed": {"barrier for electrons": "an error in a change of 1.63 eV, against a bar of 0.50 and 1.60 for predicting no change"}}, "known_limit": "Against 12 measured cases on GaN and SiC, ten of this method's conduction edges were within about 0.8 eV, as often high as low. MgO's was about 3 eV too low, and that of an oxide of Al and Ti 1.5 eV too high. So a change in the barrier for electrons between insulators was no better than predicting none. Where our DFT code holds a lanthanide's 4f shell in the core, it uses pslibrary's PAW files with an added f projector. That projector was set by agreement with VASP, so a repeat in VASP isn't wholly independent.", "caveats": ["The learned potential treated Sm as Y. DFT has Sm with its 4f shell in the core, so the edges leave out any 4f levels.", "By our own rule, a cell is partly crystallised if its cations' strongest Bragg peak is over half a perfect crystal's. Glassy ones have 0.15 to 0.4 of it, and some lie between.", "The hybrid's gaps of these glasses can miss those of real films by about 2 eV either way. Silica's is 9.9 eV against a measured 8.9 (Afanas'ev and Stesmans, 2000), and MgO's barriers on GaN are 2.3 eV for holes and 0.1 for electrons, against a measured 1.2 and 2.8 (Supardan and colleagues, 2019)."], "quench_ps": 13.8, "partly_crystallised": false, "strongest_bragg_peak_of_the_cations": 0.326, "barriers_ev": {"electrons": 1.641, "holes": 0.562}, "r2scan_gap_at_one_k_point_ev": 1.928, "largest_force_left_ev_angstrom": 0.239, "structure_from_learned_potential": {"lattice_angstrom": [[9.567, 5.524, 0.0], [-9.567, 5.524, 0.0], [0.0, 0.0, 46.342]], "sites_fractional": [["Ga", 0.9899, 0.4984, 0.6069], ["Ga", 0.1704, 0.8388, 0.6076], ["Ga", 0.9995, 0.9991, 0.6074], ["Ga", 0.1584, 0.3327, 0.6067], ["Ga", 0.3319, 0.6666, 0.6079], ["Ga", 0.327, 0.1734, 0.6021], ["Ga", 0.4986, 0.5006, 0.6069], ["Ga", 0.6662, 0.834, 0.5974], ["Ga", 0.5028, 0.0008, 0.6034], ["Ga", 0.6507, 0.3262, 0.6064], ["Ga", 0.833, 0.6665, 0.6084], ["Ga", 0.8302, 0.1712, 0.6039], ["N", 0.1637, 0.6672, 0.5938], ["N", 0.3341, 0.0038, 0.5916], ["N", 0.155, 0.1663, 0.5908], ["N", 0.3302, 0.4996, 0.5931], ["N", 0.4966, 0.8295, 0.5908], ["N", 0.4965, 0.3381, 0.5901], ["N", 0.6675, 0.667, 0.5923], ["N", 0.8334, 0.0021, 0.5919], ["N", 0.6642, 0.1686, 0.5902], ["N", 0.8229, 0.497, 0.593], ["N", 0.9993, 0.8326, 0.5931], ["N", 0.9976, 0.3379, 0.5911], ["Ga", 0.166, 0.6666, 0.5507], ["Ga", 0.3326, 1.0, 0.5495], ["Ga", 0.1645, 0.1669, 0.5492], ["Ga", 0.3328, 0.4996, 0.5505], ["Ga", 0.4974, 0.8322, 0.5483], ["Ga", 0.5005, 0.3343, 0.5489], ["Ga", 0.667, 0.664, 0.5491], ["Ga", 0.836, 0.0023, 0.5488], ["Ga", 0.6666, 0.1678, 0.5489], ["Ga", 0.8319, 0.4993, 0.5504], ["Ga", 0.0001, 0.8331, 0.5505], ["Ga", 0.0008, 0.335, 0.5495], ["N", 0.0, 0.5, 0.5356], ["N", 0.1667, 0.8333, 0.5356], ["N", 0.0, 0.0, 0.5356], ["N", 0.1667, 0.3333, 0.5356], ["N", 0.3333, 0.6667, 0.5356], ["N", 0.3333, 0.1667, 0.5356], ["N", 0.5, 0.5, 0.5356], ["N", 0.6667, 0.8333, 0.5356], ["N", 0.5, 0.0, 0.5356], ["N", 0.6667, 0.3333, 0.5356], ["N", 0.8333, 0.6667, 0.5356], ["N", 0.8333, 0.1667, 0.5356], ["Ga", 0.0, 0.5, 0.4934], ["Ga", 0.1667, 0.8333, 0.4934], ["Ga", 0.0, 0.0, 0.4934], ["Ga", 0.1667, 0.3333, 0.4934], ["Ga", 0.3333, 0.6667, 0.4934], ["Ga", 0.3333, 0.1667, 0.4934], ["Ga", 0.5, 0.5, 0.4934], ["Ga", 0.6667, 0.8333, 0.4934], ["Ga", 0.5, 0.0, 0.4934], ["Ga", 0.6667, 0.3333, 0.4934], ["Ga", 0.8333, 0.6667, 0.4934], ["Ga", 0.8333, 0.1667, 0.4934], ["N", 0.1667, 0.6667, 0.4795], ["N", 0.3333, 1.0, 0.4795], ["N", 0.1667, 0.1667, 0.4795], ["N", 0.3333, 0.5, 0.4795], ["N", 0.5, 0.8333, 0.4795], ["N", 0.5, 0.3333, 0.4795], ["N", 0.6667, 0.6667, 0.4795], ["N", 0.8333, 1.0, 0.4795], ["N", 0.6667, 0.1667, 0.4795], ["N", 0.8333, 0.5, 0.4795], ["N", 0.0, 0.8333, 0.4795], ["N", 1.0, 0.3333, 0.4795], ["Ga", 0.1667, 0.6667, 0.4373], ["Ga", 0.3333, 1.0, 0.4373], ["Ga", 0.1667, 0.1667, 0.4373], ["Ga", 0.3333, 0.5, 0.4373], ["Ga", 0.5, 0.8333, 0.4373], ["Ga", 0.5, 0.3333, 0.4373], ["Ga", 0.6667, 0.6667, 0.4373], ["Ga", 0.8333, 1.0, 0.4373], ["Ga", 0.6667, 0.1667, 0.4373], ["Ga", 0.8333, 0.5, 0.4373], ["Ga", 0.0, 0.8333, 0.4373], ["Ga", 1.0, 0.3333, 0.4373], ["N", 0.0, 0.5, 0.4235], ["N", 0.1667, 0.8333, 0.4235], ["N", 0.0, 0.0, 0.4235], ["N", 0.1667, 0.3333, 0.4235], ["N", 0.3333, 0.6667, 0.4235], ["N", 0.3333, 0.1667, 0.4235], ["N", 0.5, 0.5, 0.4235], ["N", 0.6667, 0.8333, 0.4235], ["N", 0.5, 0.0, 0.4235], ["N", 0.6667, 0.3333, 0.4235], ["N", 0.8333, 0.6667, 0.4235], ["N", 0.8333, 0.1667, 0.4235], ["Ga", 0.0, 0.5, 0.3813], ["Ga", 0.1667, 0.8333, 0.3813], ["Ga", 0.0, 0.0, 0.3813], ["Ga", 0.1667, 0.3333, 0.3813], ["Ga", 0.3333, 0.6667, 0.3813], ["Ga", 0.3333, 0.1667, 0.3813], ["Ga", 0.5, 0.5, 0.3813], ["Ga", 0.6667, 0.8333, 0.3813], ["Ga", 0.5, 0.0, 0.3813], ["Ga", 0.6667, 0.3333, 0.3813], ["Ga", 0.8333, 0.6667, 0.3813], ["Ga", 0.8333, 0.1667, 0.3813], ["N", 0.1667, 0.6667, 0.3675], ["N", 0.3333, 1.0, 0.3675], ["N", 0.1667, 0.1667, 0.3675], ["N", 0.3333, 0.5, 0.3675], ["N", 0.5, 0.8333, 0.3675], ["N", 0.5, 0.3333, 0.3675], ["N", 0.6667, 0.6667, 0.3675], ["N", 0.8333, 1.0, 0.3675], ["N", 0.6667, 0.1667, 0.3675], ["N", 0.8333, 0.5, 0.3675], ["N", 0.0, 0.8333, 0.3675], ["N", 1.0, 0.3333, 0.3675], ["H", 0.3333, 1.0, 0.3454], ["H", 0.1667, 0.1667, 0.3454], ["H", 0.3333, 0.5, 0.3454], ["H", 0.5, 0.8333, 0.3454], ["H", 0.6667, 0.6667, 0.3454], ["H", 0.6667, 0.1667, 0.3454], ["H", 0.8333, 0.5, 0.3454], ["H", 0.0, 0.8333, 0.3454], ["H", 1.0, 0.3333, 0.3454], ["Ga", 0.995, 0.49, 0.9976], ["Ga", 0.1588, 0.821, 0.002], ["Ga", 0.0087, 0.0013, 0.0016], ["Ga", 0.1686, 0.3365, 0.9984], ["Ga", 0.3376, 0.67, 0.9937], ["Ga", 0.3318, 0.1637, 0.9997], ["Ga", 0.5007, 0.4921, 0.9967], ["Ga", 0.6612, 0.8279, 0.001], ["Ga", 0.4998, 0.0035, 0.0019], ["Ga", 0.67, 0.3356, 0.008], ["Ga", 0.8315, 0.6713, 0.998], ["Ga", 0.8358, 0.1641, 0.0076], ["N", 0.1652, 0.6557, 0.012], ["N", 0.3273, 0.9945, 0.0139], ["N", 0.1717, 0.1726, 0.0141], ["N", 0.3378, 0.5041, 0.0112], ["N", 0.4967, 0.8344, 0.0137], ["N", 0.4986, 0.3251, 0.015], ["N", 0.6619, 0.6604, 0.0134], ["N", 0.8355, 0.9965, 0.0141], ["N", 0.6714, 0.1686, 0.0161], ["N", 0.8356, 0.5048, 0.0136], ["N", 0.9973, 0.8298, 0.0153], ["N", 0.0016, 0.3312, 0.0147], ["Ga", 0.168, 0.6646, 0.0548], ["Ga", 0.3319, 0.9995, 0.0561], ["Ga", 0.1678, 0.1684, 0.056], ["Ga", 0.3348, 0.5021, 0.054], ["Ga", 0.4982, 0.8317, 0.0556], ["Ga", 0.4977, 0.3328, 0.0569], ["Ga", 0.6658, 0.6646, 0.0554], ["Ga", 0.8336, 0.9975, 0.0569], ["Ga", 0.6661, 0.1657, 0.0584], ["Ga", 0.8364, 0.5036, 0.0564], ["Ga", 0.9994, 0.8323, 0.0566], ["Ga", 0.0027, 0.3354, 0.0568], ["N", 0.0, 0.5, 0.0699], ["N", 0.1667, 0.8333, 0.0699], ["N", 0.0, 0.0, 0.0699], ["N", 0.1667, 0.3333, 0.0699], ["N", 0.3333, 0.6667, 0.0699], ["N", 0.3333, 0.1667, 0.0699], ["N", 0.5, 0.5, 0.0699], ["N", 0.6667, 0.8333, 0.0699], ["N", 0.5, 0.0, 0.0699], ["N", 0.6667, 0.3333, 0.0699], ["N", 0.8333, 0.6667, 0.0699], ["N", 0.8333, 0.1667, 0.0699], ["Ga", 0.0, 0.5, 0.1121], ["Ga", 0.1667, 0.8333, 0.1121], ["Ga", 0.0, 0.0, 0.1121], ["Ga", 0.1667, 0.3333, 0.1121], ["Ga", 0.3333, 0.6667, 0.1121], ["Ga", 0.3333, 0.1667, 0.1121], ["Ga", 0.5, 0.5, 0.1121], ["Ga", 0.6667, 0.8333, 0.1121], ["Ga", 0.5, 0.0, 0.1121], ["Ga", 0.6667, 0.3333, 0.1121], ["Ga", 0.8333, 0.6667, 0.1121], ["Ga", 0.8333, 0.1667, 0.1121], ["N", 0.1667, 0.6667, 0.1259], ["N", 0.3333, 1.0, 0.1259], ["N", 0.1667, 0.1667, 0.1259], ["N", 0.3333, 0.5, 0.1259], ["N", 0.5, 0.8333, 0.1259], ["N", 0.5, 0.3333, 0.1259], ["N", 0.6667, 0.6667, 0.1259], ["N", 0.8333, 1.0, 0.1259], ["N", 0.6667, 0.1667, 0.1259], ["N", 0.8333, 0.5, 0.1259], ["N", 0.0, 0.8333, 0.1259], ["N", 1.0, 0.3333, 0.1259], ["Ga", 0.1667, 0.6667, 0.1681], ["Ga", 0.3333, 1.0, 0.1681], ["Ga", 0.1667, 0.1667, 0.1681], ["Ga", 0.3333, 0.5, 0.1681], ["Ga", 0.5, 0.8333, 0.1681], ["Ga", 0.5, 0.3333, 0.1681], ["Ga", 0.6667, 0.6667, 0.1681], ["Ga", 0.8333, 1.0, 0.1681], ["Ga", 0.6667, 0.1667, 0.1681], ["Ga", 0.8333, 0.5, 0.1681], ["Ga", 0.0, 0.8333, 0.1681], ["Ga", 1.0, 0.3333, 0.1681], ["N", 0.0, 0.5, 0.1819], ["N", 0.1667, 0.8333, 0.1819], ["N", 0.0, 0.0, 0.1819], ["N", 0.1667, 0.3333, 0.1819], ["N", 0.3333, 0.6667, 0.1819], ["N", 0.3333, 0.1667, 0.1819], ["N", 0.5, 0.5, 0.1819], ["N", 0.6667, 0.8333, 0.1819], ["N", 0.5, 0.0, 0.1819], ["N", 0.6667, 0.3333, 0.1819], ["N", 0.8333, 0.6667, 0.1819], ["N", 0.8333, 0.1667, 0.1819], ["Ga", 0.0, 0.5, 0.2242], ["Ga", 0.1667, 0.8333, 0.2242], ["Ga", 0.0, 0.0, 0.2242], ["Ga", 0.1667, 0.3333, 0.2242], ["Ga", 0.3333, 0.6667, 0.2242], ["Ga", 0.3333, 0.1667, 0.2242], ["Ga", 0.5, 0.5, 0.2242], ["Ga", 0.6667, 0.8333, 0.2242], ["Ga", 0.5, 0.0, 0.2242], ["Ga", 0.6667, 0.3333, 0.2242], ["Ga", 0.8333, 0.6667, 0.2242], ["Ga", 0.8333, 0.1667, 0.2242], ["N", 0.1667, 0.6667, 0.238], ["N", 0.3333, 1.0, 0.238], ["N", 0.1667, 0.1667, 0.238], ["N", 0.3333, 0.5, 0.238], ["N", 0.5, 0.8333, 0.238], ["N", 0.5, 0.3333, 0.238], ["N", 0.6667, 0.6667, 0.238], ["N", 0.8333, 1.0, 0.238], ["N", 0.6667, 0.1667, 0.238], ["N", 0.8333, 0.5, 0.238], ["N", 0.0, 0.8333, 0.238], ["N", 1.0, 0.3333, 0.238], ["H", 0.3333, 1.0, 0.26], ["H", 0.1667, 0.1667, 0.26], ["H", 0.3333, 0.5, 0.26], ["H", 0.5, 0.8333, 0.26], ["H", 0.6667, 0.6667, 0.26], ["H", 0.6667, 0.1667, 0.26], ["H", 0.8333, 0.5, 0.26], ["H", 0.0, 0.8333, 0.26], ["H", 1.0, 0.3333, 0.26], ["Sm", 0.4248, 0.3963, 0.8635], ["Sm", 0.4095, 0.0117, 0.8741], ["O", 0.605, 0.2864, 0.6454], ["O", 0.4278, 0.9571, 0.7732], ["Sm", 0.9727, 0.2903, 0.9259], ["O", 0.5151, 0.509, 0.6463], ["O", 0.7591, 0.5766, 0.7667], ["O", 0.0637, 0.9985, 0.7909], ["Sm", 0.7543, 0.3694, 0.8714], ["Sm", 0.1527, 0.5348, 0.6717], ["Sm", 0.9065, 0.5744, 0.9314], ["O", 0.4835, 0.7469, 0.7989], ["Ta", 0.1831, 0.1112, 0.7304], ["Sm", 0.0371, 0.316, 0.844], ["Sm", 0.93, 0.5211, 0.7247], ["O", 0.2239, 0.2867, 0.8411], ["O", 0.1603, 0.2571, 0.7499], ["O", 0.6385, 0.4635, 0.8512], ["Sm", 0.7841, 0.3146, 0.6686], ["O", 0.1278, 0.6708, 0.7058], ["O", 0.3431, 0.1713, 0.7546], ["O", 0.3712, 0.2038, 0.8945], ["O", 0.3961, 0.4917, 0.9019], ["O", 0.611, 0.1624, 0.8521], ["Sm", 0.9467, 0.2333, 0.7496], ["O", 0.8841, 0.6262, 0.8845], ["O", 0.8894, 0.2712, 0.8806], ["O", 0.651, 0.8814, 0.8445], ["O", 0.1912, 0.8721, 0.6473], ["O", 0.9366, 0.4309, 0.961], ["O", 0.1258, 0.7943, 0.9621], ["O", 0.6808, 0.0356, 0.7991], ["Sm", 0.6088, 0.6306, 0.7972], ["O", 0.8592, 0.7373, 0.7112], ["O", 0.7415, 0.8347, 0.8958], ["O", 0.9833, 0.0564, 0.7174], ["O", 0.8343, 0.1849, 0.6427], ["O", 0.9459, 0.4726, 0.8384], ["O", 0.7196, 0.0349, 0.7434], ["Sm", 0.289, 0.845, 0.7327], ["O", 0.5108, 0.9873, 0.6423], ["Sm", 0.7585, 0.876, 0.7187], ["Sm", 0.3063, 0.6223, 0.9074], ["Sm", 0.8686, 0.4945, 0.7954], ["O", 0.5766, 0.6967, 0.6993], ["O", 0.5366, 0.0649, 0.9648], ["O", 0.1269, 0.9169, 0.7347], ["Sm", 0.2348, 0.2331, 0.7942], ["O", 0.9388, 0.0764, 0.8535], ["O", 0.4834, 0.4181, 0.9612], ["Ta", 0.1779, 0.9552, 0.9405], ["Sm", 0.7419, 0.0369, 0.8801], ["O", 0.4807, 0.4207, 0.7094], ["O", 0.9545, 0.4255, 0.7622], ["Sm", 0.9309, 0.7983, 0.7637], ["O", 0.6649, 0.3133, 0.7838], ["O", 0.3184, 0.9472, 0.9195], ["O", 0.2559, 0.1419, 0.6938], ["Sm", 0.6681, 0.5687, 0.6823], ["Ta", 0.4534, 0.7574, 0.8416], ["Sm", 0.545, 0.1315, 0.8079], ["Sm", 0.7435, 0.6956, 0.8633], ["O", 0.085, 0.563, 0.9068], ["O", 0.4488, 0.4543, 0.7725], ["O", 0.314, 0.1931, 0.6404], ["O", 0.588, 0.0895, 0.9059], ["O", 0.3472, 0.1345, 0.8182], ["O", 0.8388, 0.6761, 0.6486], ["Sm", 0.5295, 0.2092, 0.9322], ["O", 0.7375, 0.9786, 0.6823], ["O", 0.7247, 0.4157, 0.7061], ["O", 0.8327, 0.6871, 0.9588], ["O", 0.3436, 0.6761, 0.6478], ["O", 0.5072, 0.6074, 0.8423], ["O", 0.989, 0.9907, 0.6477], ["Sm", 0.9548, 0.14, 0.6719], ["O", 0.3623, 0.7069, 0.9542], ["O", 0.9644, 0.4884, 0.6468], ["O", 0.7223, 0.3835, 0.9182], ["O", 0.7213, 0.8256, 0.7688], ["Sm", 0.302, 0.3209, 0.9324], ["O", 0.6626, 0.8411, 0.9625], ["Sm", 0.1241, 0.0855, 0.8733], ["O", 0.1608, 0.8945, 0.8562], ["Sm", 0.0786, 0.6605, 0.8652], ["O", 0.3151, 0.1357, 0.9587], ["O", 0.0515, 0.7202, 0.7849], ["O", 0.4175, 0.9595, 0.6985], ["Sm", 0.843, 0.8848, 0.9363], ["O", 0.2508, 0.4579, 0.6999], ["Sm", 0.0117, 0.8349, 0.673], ["Sm", 0.3893, 0.0707, 0.6617], ["O", 0.2621, 0.6118, 0.8566], ["O", 0.1185, 0.2388, 0.9023], ["Sm", 0.5658, 0.3641, 0.7477], ["O", 0.1431, 0.336, 0.6471], ["O", 0.4458, 0.7701, 0.7392], ["O", 0.8119, 0.0723, 0.9285], ["O", 0.3852, 0.8863, 0.8324], ["Sm", 0.8534, 0.9863, 0.8115], ["Sm", 0.3329, 0.3546, 0.6698], ["Sm", 0.2047, 0.9143, 0.8096], ["O", 0.998, 0.2204, 0.7997], ["Sm", 0.5475, 0.9165, 0.9365], ["O", 0.0394, 0.9992, 0.9632], ["Sm", 0.4063, 0.5492, 0.7307], ["Sm", 0.5135, 0.8506, 0.6753], ["O", 0.0537, 0.9288, 0.9107], ["Ta", 0.5735, 0.9075, 0.7693], ["O", 0.1497, 0.3388, 0.9593], ["O", 0.8173, 0.7632, 0.8195], ["O", 0.9411, 0.3338, 0.7033], ["O", 0.4593, 0.8243, 0.8863]]}, "structure_after_r2scan": {"lattice_angstrom": [[9.567, 5.524, 0.0], [-9.567, 5.524, 0.0], [0.0, 0.0, 46.342]], "sites_fractional": [["Ga", 0.9806, 0.4904, 0.6064], ["Ga", 0.1701, 0.8381, 0.6066], ["Ga", 0.9979, 0.9974, 0.607], ["Ga", 0.157, 0.3319, 0.6049], ["Ga", 0.3293, 0.6642, 0.6066], ["Ga", 0.3271, 0.176, 0.6012], ["Ga", 0.501, 0.5027, 0.6042], ["Ga", 0.6661, 0.8341, 0.5977], ["Ga", 0.5053, 0.0048, 0.6046], ["Ga", 0.6546, 0.3318, 0.607], ["Ga", 0.8353, 0.6684, 0.6075], ["Ga", 0.8334, 0.1696, 0.6027], ["N", 0.1594, 0.6635, 0.5936], ["N", 0.3362, 0.0059, 0.5917], ["N", 0.1536, 0.165, 0.5901], ["N", 0.33, 0.4992, 0.5919], ["N", 0.4965, 0.8322, 0.5915], ["N", 0.4981, 0.338, 0.5894], ["N", 0.6704, 0.6698, 0.5911], ["N", 0.8334, 0.9997, 0.5907], ["N", 0.6666, 0.1714, 0.5908], ["N", 0.8215, 0.4987, 0.5918], ["N", 0.0012, 0.8338, 0.5922], ["N", 0.997, 0.3372, 0.5898], ["Ga", 0.1646, 0.6656, 0.5508], ["Ga", 0.3333, 0.0003, 0.5496], ["Ga", 0.164, 0.1665, 0.5489], ["Ga", 0.3325, 0.4995, 0.5499], ["Ga", 0.4976, 0.8329, 0.5487], ["Ga", 0.5012, 0.3342, 0.5486], ["Ga", 0.668, 0.6652, 0.5488], ["Ga", 0.8359, 0.0017, 0.5486], ["Ga", 0.6666, 0.1684, 0.5494], ["Ga", 0.8315, 0.4995, 0.5501], ["Ga", 0.0002, 0.8333, 0.5503], ["Ga", 0.0006, 0.335, 0.5489], ["N", 0.0, 0.5, 0.5356], ["N", 0.1667, 0.8333, 0.5356], ["N", 0.0, 0.0, 0.5356], ["N", 0.1667, 0.3333, 0.5356], ["N", 0.3333, 0.6667, 0.5356], ["N", 0.3333, 0.1667, 0.5356], ["N", 0.5, 0.5, 0.5356], ["N", 0.6667, 0.8333, 0.5356], ["N", 0.5, 0.0, 0.5356], ["N", 0.6667, 0.3333, 0.5356], ["N", 0.8333, 0.6667, 0.5356], ["N", 0.8333, 0.1667, 0.5356], ["Ga", 0.0, 0.5, 0.4934], ["Ga", 0.1667, 0.8333, 0.4934], ["Ga", 0.0, 0.0, 0.4934], ["Ga", 0.1667, 0.3333, 0.4934], ["Ga", 0.3333, 0.6667, 0.4934], ["Ga", 0.3333, 0.1667, 0.4934], ["Ga", 0.5, 0.5, 0.4934], ["Ga", 0.6667, 0.8333, 0.4934], ["Ga", 0.5, 0.0, 0.4934], ["Ga", 0.6667, 0.3333, 0.4934], ["Ga", 0.8333, 0.6667, 0.4934], ["Ga", 0.8333, 0.1667, 0.4934], ["N", 0.1667, 0.6667, 0.4795], ["N", 0.3333, 1.0, 0.4795], ["N", 0.1667, 0.1667, 0.4795], ["N", 0.3333, 0.5, 0.4795], ["N", 0.5, 0.8333, 0.4795], ["N", 0.5, 0.3333, 0.4795], ["N", 0.6667, 0.6667, 0.4795], ["N", 0.8333, 1.0, 0.4795], ["N", 0.6667, 0.1667, 0.4795], ["N", 0.8333, 0.5, 0.4795], ["N", 0.0, 0.8333, 0.4795], ["N", 1.0, 0.3333, 0.4795], ["Ga", 0.1667, 0.6667, 0.4373], ["Ga", 0.3333, 1.0, 0.4373], ["Ga", 0.1667, 0.1667, 0.4373], ["Ga", 0.3333, 0.5, 0.4373], ["Ga", 0.5, 0.8333, 0.4373], ["Ga", 0.5, 0.3333, 0.4373], ["Ga", 0.6667, 0.6667, 0.4373], ["Ga", 0.8333, 1.0, 0.4373], ["Ga", 0.6667, 0.1667, 0.4373], ["Ga", 0.8333, 0.5, 0.4373], ["Ga", 0.0, 0.8333, 0.4373], ["Ga", 1.0, 0.3333, 0.4373], ["N", 0.0, 0.5, 0.4235], ["N", 0.1667, 0.8333, 0.4235], ["N", 0.0, 0.0, 0.4235], ["N", 0.1667, 0.3333, 0.4235], ["N", 0.3333, 0.6667, 0.4235], ["N", 0.3333, 0.1667, 0.4235], ["N", 0.5, 0.5, 0.4235], ["N", 0.6667, 0.8333, 0.4235], ["N", 0.5, 0.0, 0.4235], ["N", 0.6667, 0.3333, 0.4235], ["N", 0.8333, 0.6667, 0.4235], ["N", 0.8333, 0.1667, 0.4235], ["Ga", 0.0, 0.5, 0.3813], ["Ga", 0.1667, 0.8333, 0.3813], ["Ga", 0.0, 0.0, 0.3813], ["Ga", 0.1667, 0.3333, 0.3813], ["Ga", 0.3333, 0.6667, 0.3813], ["Ga", 0.3333, 0.1667, 0.3813], ["Ga", 0.5, 0.5, 0.3813], ["Ga", 0.6667, 0.8333, 0.3813], ["Ga", 0.5, 0.0, 0.3813], ["Ga", 0.6667, 0.3333, 0.3813], ["Ga", 0.8333, 0.6667, 0.3813], ["Ga", 0.8333, 0.1667, 0.3813], ["N", 0.1667, 0.6667, 0.3675], ["N", 0.3333, 1.0, 0.3675], ["N", 0.1667, 0.1667, 0.3675], ["N", 0.3333, 0.5, 0.3675], ["N", 0.5, 0.8333, 0.3675], ["N", 0.5, 0.3333, 0.3675], ["N", 0.6667, 0.6667, 0.3675], ["N", 0.8333, 1.0, 0.3675], ["N", 0.6667, 0.1667, 0.3675], ["N", 0.8333, 0.5, 0.3675], ["N", 0.0, 0.8333, 0.3675], ["N", 1.0, 0.3333, 0.3675], ["H", 0.3333, 1.0, 0.3454], ["H", 0.1667, 0.1667, 0.3454], ["H", 0.3333, 0.5, 0.3454], ["H", 0.5, 0.8333, 0.3454], ["H", 0.6667, 0.6667, 0.3454], ["H", 0.6667, 0.1667, 0.3454], ["H", 0.8333, 0.5, 0.3454], ["H", 0.0, 0.8333, 0.3454], ["H", 1.0, 0.3333, 0.3454], ["Ga", 0.9954, 0.4924, 0.9981], ["Ga", 0.1611, 0.8198, 0.0041], ["Ga", 0.0146, 0.0023, 0.0014], ["Ga", 0.1702, 0.3403, 0.9988], ["Ga", 0.3388, 0.669, 0.9954], ["Ga", 0.3352, 0.1623, 0.0002], ["Ga", 0.5023, 0.4905, 0.9963], ["Ga", 0.6622, 0.8256, 0.9998], ["Ga", 0.5037, 0.0066, 0.0028], ["Ga", 0.6725, 0.3356, 0.0077], ["Ga", 0.8324, 0.672, 0.9984], ["Ga", 0.8371, 0.1643, 0.0071], ["N", 0.1665, 0.6542, 0.0134], ["N", 0.3293, 0.9937, 0.0147], ["N", 0.1753, 0.1751, 0.014], ["N", 0.3409, 0.5039, 0.0118], ["N", 0.5009, 0.8365, 0.0137], ["N", 0.5005, 0.3246, 0.0152], ["N", 0.6621, 0.6597, 0.0135], ["N", 0.8386, 0.9965, 0.0131], ["N", 0.6749, 0.17, 0.0171], ["N", 0.8363, 0.5061, 0.0142], ["N", 0.9997, 0.8309, 0.0157], ["N", 0.002, 0.332, 0.0148], ["Ga", 0.1678, 0.6638, 0.0554], ["Ga", 0.3323, 0.9996, 0.0565], ["Ga", 0.1683, 0.169, 0.0558], ["Ga", 0.3355, 0.5018, 0.0542], ["Ga", 0.4989, 0.832, 0.0555], ["Ga", 0.4982, 0.333, 0.0568], ["Ga", 0.6655, 0.6644, 0.0552], ["Ga", 0.8337, 0.9972, 0.0563], ["Ga", 0.6667, 0.1662, 0.0587], ["Ga", 0.8361, 0.5037, 0.0564], ["Ga", 0.9991, 0.8324, 0.0567], ["Ga", 0.0024, 0.3352, 0.0567], ["N", 0.0, 0.5, 0.0699], ["N", 0.1667, 0.8333, 0.0699], ["N", 0.0, 0.0, 0.0699], ["N", 0.1667, 0.3333, 0.0699], ["N", 0.3333, 0.6667, 0.0699], ["N", 0.3333, 0.1667, 0.0699], ["N", 0.5, 0.5, 0.0699], ["N", 0.6667, 0.8333, 0.0699], ["N", 0.5, 0.0, 0.0699], ["N", 0.6667, 0.3333, 0.0699], ["N", 0.8333, 0.6667, 0.0699], ["N", 0.8333, 0.1667, 0.0699], ["Ga", 0.0, 0.5, 0.1121], ["Ga", 0.1667, 0.8333, 0.1121], ["Ga", 0.0, 0.0, 0.1121], ["Ga", 0.1667, 0.3333, 0.1121], ["Ga", 0.3333, 0.6667, 0.1121], ["Ga", 0.3333, 0.1667, 0.1121], ["Ga", 0.5, 0.5, 0.1121], ["Ga", 0.6667, 0.8333, 0.1121], ["Ga", 0.5, 0.0, 0.1121], ["Ga", 0.6667, 0.3333, 0.1121], ["Ga", 0.8333, 0.6667, 0.1121], ["Ga", 0.8333, 0.1667, 0.1121], ["N", 0.1667, 0.6667, 0.1259], ["N", 0.3333, 1.0, 0.1259], ["N", 0.1667, 0.1667, 0.1259], ["N", 0.3333, 0.5, 0.1259], ["N", 0.5, 0.8333, 0.1259], ["N", 0.5, 0.3333, 0.1259], ["N", 0.6667, 0.6667, 0.1259], ["N", 0.8333, 1.0, 0.1259], ["N", 0.6667, 0.1667, 0.1259], ["N", 0.8333, 0.5, 0.1259], ["N", 0.0, 0.8333, 0.1259], ["N", 1.0, 0.3333, 0.1259], ["Ga", 0.1667, 0.6667, 0.1681], ["Ga", 0.3333, 1.0, 0.1681], ["Ga", 0.1667, 0.1667, 0.1681], ["Ga", 0.3333, 0.5, 0.1681], ["Ga", 0.5, 0.8333, 0.1681], ["Ga", 0.5, 0.3333, 0.1681], ["Ga", 0.6667, 0.6667, 0.1681], ["Ga", 0.8333, 1.0, 0.1681], ["Ga", 0.6667, 0.1667, 0.1681], ["Ga", 0.8333, 0.5, 0.1681], ["Ga", 0.0, 0.8333, 0.1681], ["Ga", 1.0, 0.3333, 0.1681], ["N", 0.0, 0.5, 0.1819], ["N", 0.1667, 0.8333, 0.1819], ["N", 0.0, 0.0, 0.1819], ["N", 0.1667, 0.3333, 0.1819], ["N", 0.3333, 0.6667, 0.1819], ["N", 0.3333, 0.1667, 0.1819], ["N", 0.5, 0.5, 0.1819], ["N", 0.6667, 0.8333, 0.1819], ["N", 0.5, 0.0, 0.1819], ["N", 0.6667, 0.3333, 0.1819], ["N", 0.8333, 0.6667, 0.1819], ["N", 0.8333, 0.1667, 0.1819], ["Ga", 0.0, 0.5, 0.2242], ["Ga", 0.1667, 0.8333, 0.2242], ["Ga", 0.0, 0.0, 0.2242], ["Ga", 0.1667, 0.3333, 0.2242], ["Ga", 0.3333, 0.6667, 0.2242], ["Ga", 0.3333, 0.1667, 0.2242], ["Ga", 0.5, 0.5, 0.2242], ["Ga", 0.6667, 0.8333, 0.2242], ["Ga", 0.5, 0.0, 0.2242], ["Ga", 0.6667, 0.3333, 0.2242], ["Ga", 0.8333, 0.6667, 0.2242], ["Ga", 0.8333, 0.1667, 0.2242], ["N", 0.1667, 0.6667, 0.238], ["N", 0.3333, 1.0, 0.238], ["N", 0.1667, 0.1667, 0.238], ["N", 0.3333, 0.5, 0.238], ["N", 0.5, 0.8333, 0.238], ["N", 0.5, 0.3333, 0.238], ["N", 0.6667, 0.6667, 0.238], ["N", 0.8333, 1.0, 0.238], ["N", 0.6667, 0.1667, 0.238], ["N", 0.8333, 0.5, 0.238], ["N", 0.0, 0.8333, 0.238], ["N", 1.0, 0.3333, 0.238], ["H", 0.3333, 1.0, 0.26], ["H", 0.1667, 0.1667, 0.26], ["H", 0.3333, 0.5, 0.26], ["H", 0.5, 0.8333, 0.26], ["H", 0.6667, 0.6667, 0.26], ["H", 0.6667, 0.1667, 0.26], ["H", 0.8333, 0.5, 0.26], ["H", 0.0, 0.8333, 0.26], ["H", 1.0, 0.3333, 0.26], ["Sm", 0.4289, 0.3684, 0.862], ["Sm", 0.41, 0.0146, 0.8743], ["O", 0.606, 0.3007, 0.6458], ["O", 0.4139, 0.9414, 0.7769], ["Sm", 0.9626, 0.2958, 0.9271], ["O", 0.5236, 0.5266, 0.6427], ["O", 0.7535, 0.5651, 0.7643], ["O", 0.0722, 0.0061, 0.7844], ["Sm", 0.7723, 0.3803, 0.8687], ["Sm", 0.1277, 0.5321, 0.6688], ["Sm", 0.9272, 0.6015, 0.9299], ["O", 0.4673, 0.7223, 0.8006], ["Ta", 0.172, 0.1123, 0.7293], ["Sm", 0.0561, 0.3307, 0.8428], ["Sm", 0.9152, 0.5154, 0.7228], ["O", 0.223, 0.2707, 0.8425], ["O", 0.1701, 0.2724, 0.7466], ["O", 0.6533, 0.4559, 0.8381], ["Sm", 0.7404, 0.2383, 0.6707], ["O", 0.1073, 0.6806, 0.7009], ["O", 0.3327, 0.1469, 0.7514], ["O", 0.3754, 0.1902, 0.8968], ["O", 0.3841, 0.4592, 0.9016], ["O", 0.6223, 0.1532, 0.8516], ["Sm", 0.9403, 0.2353, 0.7492], ["O", 0.8943, 0.6259, 0.8804], ["O", 0.9013, 0.2784, 0.8798], ["O", 0.6577, 0.8564, 0.8441], ["O", 0.1981, 0.8719, 0.6458], ["O", 0.9289, 0.4364, 0.9619], ["O", 0.1325, 0.7843, 0.9645], ["O", 0.6655, 0.0128, 0.8016], ["Sm", 0.6083, 0.6064, 0.7982], ["O", 0.8413, 0.7177, 0.7102], ["O", 0.8334, 0.8836, 0.8899], ["O", 0.9657, 0.0467, 0.7224], ["O", 0.8437, 0.1623, 0.6409], ["O", 0.9697, 0.4875, 0.8367], ["O", 0.701, 0.0253, 0.7468], ["Sm", 0.2672, 0.8389, 0.7353], ["O", 0.5229, 0.0085, 0.6441], ["Sm", 0.7339, 0.8662, 0.7183], ["Sm", 0.3178, 0.6125, 0.9104], ["Sm", 0.8825, 0.5044, 0.7937], ["O", 0.5605, 0.6839, 0.696], ["O", 0.5487, 0.0807, 0.9667], ["O", 0.1108, 0.9145, 0.726], ["Sm", 0.2387, 0.2378, 0.7931], ["O", 0.9357, 0.0891, 0.8494], ["O", 0.4906, 0.4148, 0.9611], ["Ta", 0.1947, 0.9425, 0.9422], ["Sm", 0.7429, 0.0397, 0.8779], ["O", 0.4671, 0.4104, 0.7088], ["O", 0.9883, 0.4495, 0.7602], ["Sm", 0.9239, 0.7986, 0.759], ["O", 0.701, 0.3026, 0.7766], ["O", 0.3235, 0.9183, 0.9206], ["O", 0.2155, 0.1498, 0.6908], ["Sm", 0.6688, 0.5507, 0.6792], ["Ta", 0.455, 0.7406, 0.8431], ["Sm", 0.5614, 0.1432, 0.8063], ["Sm", 0.7556, 0.7011, 0.8597], ["O", 0.0956, 0.562, 0.907], ["O", 0.4415, 0.4315, 0.7732], ["O", 0.3111, 0.2071, 0.6387], ["O", 0.5909, 0.1023, 0.906], ["O", 0.36, 0.141, 0.8178], ["O", 0.8476, 0.675, 0.6471], ["Sm", 0.55, 0.2372, 0.9341], ["O", 0.7218, 0.0014, 0.6854], ["O", 0.7019, 0.3832, 0.7052], ["O", 0.8374, 0.6973, 0.9599], ["O", 0.3354, 0.6708, 0.6461], ["O", 0.512, 0.5921, 0.845], ["O", 0.9857, 0.9822, 0.6467], ["Sm", 0.9753, 0.1436, 0.673], ["O", 0.3628, 0.7027, 0.9567], ["O", 0.9289, 0.4499, 0.6447], ["O", 0.7433, 0.4027, 0.9159], ["O", 0.6984, 0.8065, 0.7687], ["Sm", 0.2836, 0.2922, 0.9342], ["O", 0.6617, 0.8312, 0.9613], ["Sm", 0.0789, 0.0437, 0.8749], ["O", 0.1575, 0.9005, 0.8545], ["Sm", 0.1086, 0.6733, 0.8643], ["O", 0.3265, 0.1266, 0.9599], ["O", 0.0697, 0.7321, 0.7752], ["O", 0.403, 0.9663, 0.7003], ["Sm", 0.8627, 0.9049, 0.9369], ["O", 0.2365, 0.4655, 0.6991], ["Sm", 0.02, 0.8295, 0.6756], ["Sm", 0.38, 0.0806, 0.6622], ["O", 0.2698, 0.5885, 0.8577], ["O", 0.0826, 0.1863, 0.909], ["Sm", 0.5602, 0.3422, 0.7451], ["O", 0.1365, 0.3395, 0.6446], ["O", 0.4422, 0.7708, 0.7378], ["O", 0.7944, 0.0696, 0.9293], ["O", 0.3617, 0.8511, 0.8365], ["Sm", 0.8568, 0.9869, 0.808], ["Sm", 0.3352, 0.3812, 0.6673], ["Sm", 0.2112, 0.9159, 0.8071], ["O", 0.0085, 0.229, 0.7975], ["Sm", 0.5464, 0.9236, 0.9373], ["O", 0.061, 0.0067, 0.9634], ["Sm", 0.3874, 0.5342, 0.7325], ["Sm", 0.4894, 0.8411, 0.6772], ["O", 0.0604, 0.8859, 0.9139], ["Ta", 0.5587, 0.888, 0.7712], ["O", 0.1521, 0.3543, 0.9599], ["O", 0.8433, 0.7661, 0.8155], ["O", 0.9337, 0.329, 0.7021], ["O", 0.4801, 0.8165, 0.8869]]}, "definitions": "The barrier for holes is the channel's valence edge less the insulator's, and that for electrons is the insulator's conduction edge less the channel's. By our own rule, the glass's valence edge passes over one filled level for every 20 anions, which in oxides usually puts it 0.2 to 0.7 eV under the highest, and with nitrogen can put it further. Its conduction edge passes over up to as many empty levels that are spread over fewer than ten atoms.", "run_times": ["r²SCAN and HSE06 on the channel's crystal in our DFT code (4 atoms): 11 s on 16 vCPUs (Intel Xeon).", "melt, quench and vibrations of the glass with PET-MAD, 6 runs (99 atoms): 918 to 1,088 s each on 4 vCPUs (Intel Xeon).", "r²SCAN relaxation of the glass in our DFT code, 6 runs (99 atoms): 231 to 822 s each on 16 vCPUs (AMD EPYC, Intel Xeon).", "levels of the glass in our DFT code, once with HSE06 and twice with dielectric-dependent PBE0, 6 runs (99 atoms): 225 to 542 s each on 16 vCPUs (AMD EPYC, Intel Xeon).", "melt and quench of the insulator on the channel with PET-MAD, 10 runs (281 atoms): 718 to 1,325 s each on 16 vCPUs (AMD EPYC, Intel Xeon).", "r²SCAN relaxation of the stack in our DFT code, 10 runs (371 atoms): 453 to 1,570 s each on 16 vCPUs (AMD EPYC, Intel Xeon)."]}